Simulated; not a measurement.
{"formula": "CaFe3Si4O12", "space_group": "C2", "property": "band gap and magnetic moments under pressure", "method": {"name": "r²SCAN+U (U = 2.5 eV on Fe), from cells of slightly less and more volume with the shape and atoms relaxed, at 0 K", "program": "dft", "known_error": "In our tests of r²SCAN on nine mostly stiff crystals without moments, the gap's dE/d ln V was on average 1.0 eV from the measured one and its dE/dP 7 meV per GPa, though a soft crystal's error per GPa can be many times that, and those tests say nothing of a magnet's slopes."}, "notes": ["The remaining notes are on the crystal's structure and ground state.", "In our tests on oxides, the gap in r²SCAN with a U missed measured ones by 0.5 eV on average, and was about as often too wide as too narrow.", "r²SCAN+U can choose the wrong magnetic order, or give one to a crystal that really has none."], "caution": "Some of these results are doubtful; see the notes after them.", "structure": {"cell": {"a": 9.795, "b": 9.069, "c": 5.246, "beta": 106.13}, "sites": [["Ca", "2a", 0, 0.0016, 0], ["Fe", "2a", 0, 0.6129, 0], ["Fe", "2b", 0, 0.4415, 0.5], ["Fe", "2b", 0, 0.7994, 0.5], ["Si", "4c", 0.2042, 0.2898, 1.0015], ["Si", "4c", 0.2087, 0.1099, 0.51], ["O", "4c", 0.1185, 0.4378, 0.8825], ["O", "4c", 0.1195, 0.615, 0.4034], ["O", "4c", 0.1249, 0.7958, 0.9086], ["O", "4c", 0.138, 0.954, 0.4193], ["O", "4c", 0.1473, 0.221, 0.2477], ["O", "4c", 0.1507, 0.1669, 0.7597]], "relaxed_in": "r²SCAN+U (U = 2.5 eV on Fe)", "starting_structure": "a calculated one from the Materials Project"}, "values": {"gap_slope_with_pressure_meV_per_GPa": null, "gap_slope_with_log_volume_eV": null, "least_direct_gap_slope_with_log_volume_eV": null, "log_moment_slope_with_log_volume": 0.01, "hydrostatic_bulk_modulus_GPa": 97.2}, "ground_state": {"method": "r²SCAN+U", "program": "dft", "energy_above_hull_meV_per_atom": 7, "band_gap_eV": 2.57, "magnetic_order": "antiferromagnetic"}, "notes_on_the_results": {"notes": ["With 2% less and more volume (steps of 0.02 in ln V), and the shape and atoms relaxed, in the same magnetic order, the pressure changes by +2.05 and −1.84 GPa, which is a bulk modulus of 97.2 GPa. Each 1% of volume changes a by 0.31%, b by 0.43% and c by 0.46%, and the angles too.", "The r²SCAN+U gap changes by +14 meV when squeezed and by +3 meV when stretched. Those make no single slope. The squeezed side alone gives a dE/d ln V of −0.72 eV and the stretched side 0.15, and neither counts as a result.", "The least direct gap changes by +14 meV when squeezed and by +3 meV when stretched. Those make no single slope. The squeezed side alone gives a dE/d ln V of −0.72 eV and the stretched side 0.15, and neither counts as a result.", "The integral of the spin density's size, which is 0.60 μB per atom, changes by −0.02% when squeezed and by +0.02% when stretched, so d ln m/d ln V is 0.01.", "Its elastic constants didn't settle whether the structure is mechanically stable, and these results are for it with its symmetry kept."]}, "run_times": {"this_property": ["r²SCAN+U relaxation in a fixed cell, 7 runs (40 atoms, 84 k-points, spin-polarised): from 2.0 min (2 steps) to 7.7 min (6 steps) on 16 vCPUs, summing to 27 min.", "r²SCAN+U single point with band energies, 3 runs (40 atoms, 84 k-points, bands at 57 k-points, spin-polarised): 2.1 to 3.0 min each on 16 vCPUs (Intel Xeon), summing to 7.4 min.", "Together these used 9.1 vCPU-hours."]}}